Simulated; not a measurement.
{"formula": "MgCrRh6", "space_group": "P4/mmm", "property": "relaxed structure and formation energy", "method": {"name": "r²SCAN", "program": "dft", "known_error": "On magnetic metals in our tests, it missed measured formation enthalpies by 0.08 eV per atom and volumes by 2% on average. Its competing phases and elements may have used any of our builds. Put on one zero, their energies agreed within 0.13 meV per atom in nine of ten, but about one magnetic run in fifty ended in another state."}, "notes": ["A learned potential took the relaxation's first steps, and DFT finished it. No distortion of lower symmetry was looked for, except any that an order of spins or orbitals brings, so the crystal may be unstable against one.", "The hull is built from a list of measured and predicted phases of these elements, in the same method. Most of those were relaxed by a learned potential and then loosely by DFT, which in a few left the potential's cell as it was.", "In our tests the cohesive energies of 22 transition metals missed by 0.4 eV per atom on average, and a compound carries its elements' errors in proportion.", "The states at the Fermi level are averaged over about 0.1 eV.", "A label such as Rh1 counts that element's sites, in the structure's order.", "The formation energy is relative to hcp Mg, antiferromagnetic bcc Cr and fcc Rh.", "Our list of phases has no other structure of this formula, so none was compared.", "r²SCAN puts the magnetic metals Cr, Fe and Co too low in energy beside many of their compounds, so one that has been made can seem unstable, most of all where that element is among its competing phases. In our tests, the formation energies of CoSb, Co₂P, Zr₂Co, HfCo₂, FeGe, FeSi and Cr₃Si lay about 0.1 to 0.2 eV per atom above measured ones, but those of Pt's alloys with Cr or Fe (CrPt₃, FePt, FePt₃ and Fe₃Pt) lay about as far below.", "r²SCAN can give a metal moments that are too large, or that the real one lacks, and can choose the wrong order."], "values": {"formation_energy_eV_per_atom": -0.184, "energy_above_hull_meV_per_atom": 27, "cohesive_energy_eV_per_atom": 4.91, "band_gap_eV": 0.0, "states_at_fermi_level_per_eV_per_atom": 1.0, "unenhanced_sommerfeld_coefficient_mJ_per_K2_per_mol_of_atoms": 2.35, "density_g_per_cm3": 10.39, "volume_Å3_per_atom": 13.86, "magnetic_order": "antiferromagnetic", "kind_of_order_is_decided_in_this_method": true, "net_moment_μB_per_formula_unit": 0.0, "dimensions_of_bonding": 3, "is_polar": false, "nearest_neighbours_Å": {"Cr–Rh": 2.65, "Rh–Rh": 2.65, "Mg–Rh": 2.69}, "neighbours": {"Mg": "12 Rh (4 at 2.69 and 8 at 2.75 Å) [cuboctahedron]", "Cr": "12 Rh (8 at 2.65 and 4 at 2.69 Å) [cuboctahedron]", "Rh1": "4 Mg at 2.69 Å and 8 Rh at 2.75 Å [cuboctahedron]", "Rh2": "8 Rh at 2.65 Å and 4 Cr at 2.69 Å [cuboctahedron]", "Rh3": "2 Cr at 2.65 Å, 8 Rh (2 at 2.65, 4 at 2.69 and 2 at 2.75 Å) and 2 Mg at 2.75 Å [cuboctahedron]"}, "shortest_distances_of_other_pairs_Å": {"Mg–Mg": 3.81, "Cr–Cr": 3.81, "Mg–Cr": 3.82}, "lowest_mixture_of_other_formulas": [{"formula": "CrRh3", "space_group": "Pm-3m", "share_of_atoms": 0.5, "formation_energy_eV_per_atom": -0.155, "structure_is_from": "the Materials Project"}, {"formula": "MgRh3", "space_group": "Imm2", "share_of_atoms": 0.5, "formation_energy_eV_per_atom": -0.267, "structure_is_from": "the Materials Project"}], "energy_above_that_mixture_meV_per_atom": 27}, "structure": {"cell": {"a": 3.808, "c": 7.65}, "sites": [["Mg", "1a", 0, 0, 0], ["Cr", "1b", 0, 0, 0.5], ["Rh", "1c", 0.5, 0.5, 0], ["Rh", "1d", 0.5, 0.5, 0.5], ["Rh", "4i", 0, 0.5, 0.2587]], "relaxed_in": "r²SCAN", "before_relaxation": {"source": "a calculated one from the Alexandria database", "space_group": "P4/mmm", "cell": {"a": 3.83, "c": 7.717}, "sites": [["Mg", "1a", 0, 0, 0], ["Cr", "1b", 0, 0, 0.5], ["Rh", "1c", 0.5, 0.5, 0], ["Rh", "1d", 0.5, 0.5, 0.5], ["Rh", "4i", 0, 0.5, 0.2613]]}}, "run_times": {"relaxation_and_ground_state": ["The learned potential PET-OMat, first guess at the structure, which DFT may not use (8 atoms): 10 s on 4 vCPUs (AMD EPYC).", "r²SCAN single point, 9 runs: from 9 s (8 atoms, 384 k-points, light settings) to 31 s (16 atoms, 200 k-points, spin-polarised, light settings) on 4 vCPUs (AMD EPYC), summing to 2.6 min.", "r²SCAN single point, 3 runs (16 atoms, spin-polarised): from 11 s (192 k-points, light settings) to 20 s (250 k-points, light settings) on 16 vCPUs (AMD EPYC), summing to 50 s.", "r²SCAN relaxation (8 atoms, 384 k-points, spin-polarised, 4 steps): 11 s on 16 vCPUs (AMD EPYC).", "r²SCAN single point with band energies (16 atoms, 392 k-points, bands at 100 k-points, spin-polarised): 30 s on 16 vCPUs (AMD EPYC).", "Together these used 35 vCPU-minutes."]}}